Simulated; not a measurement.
{"formula": "Fe2Pd8Pt", "space_group": "C2/m", "property": "Bader charges", "method": {"name": "r²SCAN, with Bader's analysis of the density", "program": "our DFT code", "known_error": "In our tests on over 100 crystals, our DFT code's and VASP's mean charges of an element differed by 0.01 e in the median, and by about 0.3 e at most, in perchlorates, where our DFT code's match a calculation with all the electrons."}, "notes": ["Sites are numbered by element in the order of the structure's list, and are given only where an element's atoms differ by 0.05 e or more.", "A Bader charge is not an oxidation state: in a salt it's usually smaller, and in an alloy it also counts how the atoms share the space.", "Our own script averages the atoms' charges, and gives any maximum of the density on a bond between two like atoms of a non-metal or metalloid to those atoms.", "Electrons between the atoms, as in an electride, count as an atom's unless the density has a maximum there.", "The values leave out spin–orbit coupling.", "The remaining notes are on the crystal's structure and ground state.", "r²SCAN puts the magnetic metals Cr, Fe and Co too low in energy beside many of their compounds, so one that has been made can seem unstable, most of all where that element is among its competing phases.", "r²SCAN can give a metal moments that are too large, or that the real one lacks, and can choose the wrong order."], "structure": {"cell": {"a": 13.836, "b": 3.919, "c": 6.204, "beta": 107.31}, "sites": [["Fe", "4i", 0.277, 0, 0.3492], ["Pd", "4i", 0.1, 0, 0.4607], ["Pd", "4i", 0.1813, 0, 0.9156], ["Pd", "4i", 0.3534, 0, 0.793], ["Pd", "4i", 0.4538, 0, 0.2705], ["Pt", "2a", 0, 0, 0]], "relaxed_in": "r²SCAN", "starting_structure": "a calculated one from the Alexandria database"}, "values": {"mean_charges_e": {"Fe": 0.83, "Pd": -0.17, "Pt": -0.27}, "charges_of_unlike_sites_e": {"Pd1": -0.21, "Pd2": -0.18, "Pd3": -0.22, "Pd4": -0.08}, "mean_basin_volumes_Å3": {"Fe": 10.5, "Pd": 15.3, "Pt": 17.3}}, "ground_state": {"method": "r²SCAN", "program": "our DFT code", "energy_above_hull_meV_per_atom": 24, "magnetic_order": "ferromagnetic"}, "run_times": {"this_property": ["Our DFT code, r²SCAN single point with Bader charges (11 atoms, 640 k-points, spin-polarised): 83 s on 16 vCPUs (AMD EPYC)."]}}